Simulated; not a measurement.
{"formula": "Ta3B2S", "space_group": "P6_3/mmc", "property": "electric field gradients and quadrupole couplings", "method": {"name": "r²SCAN", "program": "dft", "known_error": "In our tests on 74 crystals, 83 quadrupole couplings of various elements lay typically 10% from the measured ones, and within 25% four times in five, though small ones can be far off."}, "notes": ["The gradients are for atoms at rest. Vzz is the tensor's principal value of largest size. A coupling is the size of eQVzz/h, for the isotope's tabulated quadrupole moment Q (Stone, IAEA, INDC(NDS)-0833, 2021). A site's number counts its element's sites in the structure's order.", "Spin–orbit coupling is left out, which can move the gradients at and beside Ta. In our tests it moved some heavy elements' by next to nothing, and Bi's in Bi₂Se₃ by over half."], "caution": "Some of these results are doubtful; see the notes after them.", "values": {"sites": {"Ta1": {"Vzz_1e21_V_per_m2": -4.27, "asymmetry": 0.0, "isotope": "181Ta", "quadrupole_coupling_size_MHz": 327, "highest_NQR_line_MHz": 70.2}, "Ta2": {"Vzz_1e21_V_per_m2": 7.99, "asymmetry": 0.0, "isotope": "181Ta", "quadrupole_coupling_size_MHz": 612, "highest_NQR_line_MHz": 131}, "B": {"Vzz_1e21_V_per_m2": 0.4, "asymmetry": 0.0, "Vzz_axis": "along c", "isotope": "11B", "quadrupole_coupling_size_MHz": 0.395, "highest_NQR_line_MHz": 0.198}, "S": {"Vzz_1e21_V_per_m2": 2.6, "asymmetry": 0.0, "isotope": "33S", "quadrupole_coupling_size_MHz": 4.37, "highest_NQR_line_MHz": 2.18}}}, "structure": {"cell": {"a": 3.324, "c": 16.745}, "sites": [["Ta", "2a", 0, 0, 0], ["Ta", "4f", "1/3", "2/3", 0.1448], ["B", "4f", "1/3", "2/3", 0.5778], ["S", "2b", 0, 0, 0.25]], "relaxed_in": "r²SCAN", "starting_structure": "a calculated one from the Open Quantum Materials Database"}, "ground_state": {"method": "r²SCAN", "program": "dft", "energy_above_hull_meV_per_atom": 95, "magnetic_order": "none"}, "notes_on_the_results": {"notes": ["By Löwdin's projections, B's p orbital along the axis of Vzz holds 0.90 electrons, and the two across it 0.94 each on average. These counts move charge from anions to cations, so they compare only between sites with like neighbours, and to about 0.03 electron. In our tests an imbalance of under 0.2 electron followed the gradient poorly.", "At Ta1, Ta2 and S, a coarser mesh of k-points may change the gradient by up to a quarter, or by 0.04 × 10²¹ V/m² where it is small."]}, "run_times": {"this_property": ["r²SCAN single point with electric field gradients (12 atoms, 1,444 k-points): 7 s on 16 vCPUs (Intel Xeon).", "r²SCAN single point with electric field gradients (12 atoms, 675 k-points): 15 s on 4 vCPUs (Intel Xeon).", "r²SCAN single point (12 atoms, 675 k-points): 28 s on 4 vCPUs (Intel Xeon).", "Together these used 4.7 vCPU-minutes."]}}